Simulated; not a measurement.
{"formula": "ZnO", "space_group": "P6_3mc", "property": "point defect", "of": {"defect": "S on O's site"}, "method": {"name": "r²SCAN supercell at one k-point, searched from several starting structures in PBEsol, corrected for its size, and set against HSE06's band edges", "program": "VASP 6.6.1, with our DFT code for the band edges and the permittivity, and pydefect 0.10.1 for the correction", "known_error": "This sort of defect wasn't checked systematically, but donors' levels deeper than 0.1 eV were 0.4 eV from measured ones on average, and anion vacancies' 0.6 eV; formation energies were 0.5 eV off for Schottky and Frenkel pairs, nearly all in halides, and a like calculation of neutral oxygen vacancies was 0.8 eV off."}, "notes": ["Charges from +2 to −2 were calculated, in a supercell of 72 atoms whose images lie 9.7 Å apart. There, at one mean-value k-point, away from Γ, VASP relaxed 20 defect structures with PBEsol, and then, with r²SCAN, the best at each charge that the defect held. A relaxation stops, often at its first step in the second functional, once it is predicted to gain under 4 meV more in the first or 8 meV in the second, and that gain is counted. One that runs out of steps may have up to 50 meV left. The size correction (after Kumagai and Oba) uses a static permittivity of 8.8 to 9.7 by axis.", "An electron that might trap itself beside it wasn't sought. Only the nearest neighbours are listed, so longer bonds may be left out.", "The remaining notes are on the crystal's structure and ground state.", "The gap of an oxide of Zn, Cd, In or tetravalent Sn in r²SCAN is often half the real one."], "caution": "Some of these results are doubtful; see the notes after them.", "structure": {"cell": {"a": 3.235, "c": 5.212}, "sites": [["Zn", "2b", "1/3", "2/3", 0], ["O", "2b", "1/3", "2/3", 0.3795]], "relaxed_in": "r²SCAN", "starting_structure": "a measured one from the Crystallography Open Database"}, "values": {"stable_charges": null, "transition_levels": null, "formation_energy_with_fermi_level_at_valence_band_top_eV": null, "formation_energy_with_fermi_level_in_mid_gap_eV": null}, "ground_state": {"method": "r²SCAN", "program": "our DFT code", "energy_above_hull_meV_per_atom": 0, "magnetic_order": "none"}, "notes_on_the_results": {"notes": ["The band edges are HSE06's, by our DFT code, 2.5 eV apart. Aligned by the mean electrostatic potential, HSE06's valence-band top lies 0.92 eV below r²SCAN's, and its conduction-band bottom 0.38 eV above r²SCAN's, whose gap is 1.23 eV with the supercell's settings. Unless it is said below, a deep level stays put while those edges move, so its depth changes by that edge's shift.", "The defect's levels aren't settled, since the search for a trapped hole found only one that has at most a quarter of its orbital on any one atom, and whose depth this method can't give.", "What follows is what came out all the same, and none of it is settled. As the Fermi level rises through the gap, the defect's charge goes from +2 to 0. (+2/0) lies 0.10 eV above the valence-band top and 2.43 eV below the conduction-band bottom. It takes more than one electron at once (negative U), and there the charge +1 lies at most 0.10 eV higher (as 0 with a free hole).", "At a charge of 0, it has 4 Zn at 2.22 Å, where O had 4 Zn at 1.97 Å. At a charge of +2, it has 1 O at 1.74 Å, where O had 4 Zn at 1.97 Å, and lies 0.5 Å off the site, and one O atom has moved 1.0 Å towards the defect's site.", "Formation energy, not settled: 0.98 eV with the Fermi level in mid-gap (0.77 eV at the valence-band top and 0.98 eV at the conduction-band bottom), under the conditions of growth that favour the defect most, with chemical potentials, counted from the elements at 0 K, of −0.55 eV for S and −1.86 eV for O, in equilibrium with solid ZnS from the Materials Project.", "That near the valence-band top, and at so high a charge, (+2/0) may not lie in the gap at all, given the error of the correction for the cell's size. (+2/0) lies inside r²SCAN's own valence band, and is in the gap only if it really stays put while that edge moves to HSE06's.", "These further numbers aren't settled. At a charge of +1 the search for a trapped hole found one that is bound by 0.26 eV, but only 17% of it lies on its leading atom. The distortion that traps the hole costs 0.29 eV, so that its light would peak at 1.97 eV."]}, "run_times": {"this_property": ["Our DFT code, r²SCAN single point (4 atoms, 245 k-points): 4 s on 4 vCPUs (Intel Xeon Platinum 8488C).", "Our DFT code, HSE06 single point with band energies (4 atoms, 405 k-points, bands at 1 k-point): 16 s on 16 vCPUs (AMD EPYC).", "Our DFT code, r²SCAN single point with band energies (4 atoms, 486 k-points, bands at 4 k-points): 6 s on 4 vCPUs (Intel Xeon Platinum 8488C).", "Our DFT code, r²SCAN DFPT Γ-point phonons, permittivity and Born charges with their ground state (4 atoms, 600 k-points, 600-point k-mesh for the density and further k-points of its own for the field's response): 44 s on 4 vCPUs (Intel Xeon).", "pydefect, finite-size charge corrections, 24 runs: 2 to 4 s each on 4 vCPUs (Intel Xeon), summing to 56 s.", "Its runs, timed or not, include those on the perfect crystal, and any on an element, but not those behind its hull of competing phases."]}}